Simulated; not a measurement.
{"formula": "Tl3Mg2PaS6", "space_group": "C2/m", "property": "electric field gradients and quadrupole couplings", "method": {"name": "r²SCAN", "program": "dft", "known_error": "In our tests on 74 crystals, 83 quadrupole couplings of various elements lay typically 10% from the measured ones, and within 25% four times in five, though small ones can be far off."}, "notes": ["The gradients are for atoms at rest. Vzz is the tensor's principal value of largest size. A coupling is the size of eQVzz/h, for the isotope's tabulated quadrupole moment Q (Stone, IAEA, INDC(NDS)-0833, 2021). A site's number counts its element's sites in the structure's order. The gradients are calculated with harder PAW data than usual, which can change the gradients at elements other than Pa by about a tenth.", "Spin–orbit coupling is left out, which can move the gradients at and beside Tl and Pa. In our tests it moved some heavy elements' by next to nothing, and Bi's in Bi₂Se₃ by over half.", "The remaining notes are on the crystal's structure and ground state.", "Few compounds of Pa have been made, so a missing competing phase is likelier than usual.", "The gap in r²SCAN is typically 20 to 30% too narrow, by our tests.", "With spin–orbit coupling a gap in r²SCAN is usually too narrow, so it needn't be nearer the real one than the gap without."], "caution": "Some of these results are doubtful; see the notes after them.", "structure": {"cell": {"a": 6.679, "b": 11.573, "c": 7.853, "beta": 106.41}, "sites": [["Tl", "2a", 0, 0, 0], ["Tl", "4g", 0, 0.332, 0], ["Mg", "4h", 0, 0.1666, 0.5], ["Pa", "2d", 0, 0.5, 0.5], ["S", "4i", 0.2317, 0, 0.6931], ["S", "8j", 0.2304, 0.3337, 0.6917]], "relaxed_in": "r²SCAN", "starting_structure": "a calculated one from the Alexandria database"}, "values": {"sites": {"Tl1": {"Vzz_1e21_V_per_m2": -8.36, "asymmetry": 0.17}, "Tl2": {"Vzz_1e21_V_per_m2": -8.27, "asymmetry": 0.09}, "Mg": {"Vzz_1e21_V_per_m2": 0.176, "asymmetry": 0.31, "isotope": "25Mg", "quadrupole_coupling_size_MHz": 0.846, "highest_NQR_line_MHz": 0.249}, "Pa": {"Vzz_1e21_V_per_m2": 9.04, "asymmetry": 0.07, "Vzz_axis": "at 56° to its shortest bond (to S)"}, "S1": {"Vzz_1e21_V_per_m2": -2.31, "asymmetry": 0.81, "isotope": "33S", "quadrupole_coupling_size_MHz": 3.87, "highest_NQR_line_MHz": 2.14}, "S2": {"Vzz_1e21_V_per_m2": -2.31, "asymmetry": 0.76, "isotope": "33S", "quadrupole_coupling_size_MHz": 3.88, "highest_NQR_line_MHz": 2.12}}}, "ground_state": {"method": "r²SCAN", "program": "dft", "energy_above_hull_meV_per_atom": 0, "magnetic_order": "none"}, "notes_on_the_results": {"notes": ["Where the asymmetry is near 1, Vzz's sign and axis say little."]}, "run_times": {"this_property": ["r²SCAN single point with electric field gradients (12 atoms, 180 k-points, 800 eV cutoff): 28 s on 16 vCPUs (Intel Xeon)."]}}